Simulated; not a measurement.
{"formula": "Ba2HoCu3O6", "space_group": "P4/mmm", "property": "electric field gradients and quadrupole couplings", "method": {"name": "r²SCAN+U (U = 3 eV on Cu)", "program": "our DFT code", "known_error": "In our tests on 74 crystals, none a known magnet or with a U, 83 quadrupole couplings lay typically 10% from the measured ones, but small ones can be far off, and in four salts with nearly degenerate d orbitals Fe's Mössbauer splittings were mostly 1.6 to 3 times too large."}, "notes": ["The gradients are for atoms at rest. Vzz is the tensor's principal value of largest size. A coupling is the size of eQVzz/h, for the isotope's tabulated quadrupole moment Q (Stone, IAEA, INDC(NDS)-0833, 2021). A site's number counts its element's sites in the structure's order.", "The gradients are those of the magnetic state, whose order, uneven filling of the orbitals or slight distortion can give a site a gradient or an asymmetry that the structure's symmetry forbids. Where it makes a site's atoms differ, the largest is given. An NQR line leaves out the hyperfine field of that order, which would split it.", "Any hyperfine field from the 4f moments of Ho is left out.", "The remaining notes are on the crystal's structure and ground state.", "Ho is calculated as trivalent, with its 4f electrons held in the core, so their moment and levels are left out. Its PAW file is pslibrary's, regenerated with an added f projector that was set by agreement with VASP.", "In our tests on ten oxides and oxychlorides of divalent Cu, the gap in r²SCAN with a U missed measured ones by 0.4 eV on average, and was from 1.0 too narrow to 0.4 too wide.", "r²SCAN+U can choose the wrong magnetic order, or give one to a crystal that really has none."], "caution": "The crystal's structure or ground state is in some doubt; see the notes after the results.", "structure": {"cell": {"a": 3.846, "c": 11.858}, "sites": [["Ba", "2g", 0, 0, 0.3048], ["Ho", "1a", 0, 0, 0], ["Cu", "1d", 0.5, 0.5, 0.5], ["Cu", "2h", 0.5, 0.5, 0.1364], ["O", "2h", 0.5, 0.5, 0.3472], ["O", "4i", 0, 0.5, 0.119]], "relaxed_in": "r²SCAN+U (U = 3 eV on Cu)", "starting_structure": "a calculated one from the Materials Project"}, "values": {"sites": {"Ba": {"Vzz_1e21_V_per_m2": 14.4, "asymmetry": 0.0, "isotope": "137Ba", "quadrupole_coupling_size_MHz": 82.2, "highest_NQR_line_MHz": 41.1}, "Ho": {"Vzz_1e21_V_per_m2": null}, "Cu1": {"Vzz_1e21_V_per_m2": -12.3, "asymmetry": 0.0, "Vzz_axis": "along c (towards a neighbouring O)", "isotope": "63Cu", "quadrupole_coupling_size_MHz": 65.4, "highest_NQR_line_MHz": 32.7}, "Cu2": {"Vzz_1e21_V_per_m2": -8.19, "asymmetry": 0.0, "Vzz_axis": "along c", "isotope": "63Cu", "quadrupole_coupling_size_MHz": 43.6, "highest_NQR_line_MHz": 21.8}, "O1": {"Vzz_1e21_V_per_m2": 7.5, "asymmetry": 0.0, "isotope": "17O", "quadrupole_coupling_size_MHz": 4.64, "highest_NQR_line_MHz": 1.39}, "O2": {"Vzz_1e21_V_per_m2": 9.75, "asymmetry": 0.22, "isotope": "17O", "quadrupole_coupling_size_MHz": 6.04, "highest_NQR_line_MHz": 1.79}}}, "ground_state": {"method": "r²SCAN+U", "program": "our DFT code", "energy_above_hull_meV_per_atom": 0, "magnetic_order_without_4f_moments": "antiferromagnetic"}, "notes_on_the_results": {"notes": ["In 10²¹ V/m², Vzz comes out as −2.96 (asymmetry 0.00) at Ho. That isn't given as a value, since the 4f electrons are frozen as a round shell, which leaves out their own gradient.", "By Löwdin's projections, Cu1's d orbitals hold 9.64 electrons, and dxy + dx²−y² − (dxz + dyz)/2 − dz² is +0.30, with z along the axis of Vzz; Cu2's d orbitals hold 9.33 electrons, and dxy + dx²−y² − (dxz + dyz)/2 − dz² is −0.55, with z along the axis of Vzz. These counts move charge from anions to cations, so they compare only between sites with like neighbours, and to about 0.03 electron. A positive imbalance makes Vzz more positive, but uneven p orbitals, which aren't counted, often outweigh it.", "The remaining notes are on the crystal's structure and ground state.", "The electrons with a U may settle in several states, and this is the lowest that a search found in this cell."]}, "run_times": {"this_property": ["Our DFT code, r²SCAN+U single point with electric field gradients (24 atoms, 100 k-points, spin-polarised): 18 s on 16 vCPUs (AMD EPYC).", "Our DFT code, r²SCAN+U single point (24 atoms, 100 k-points, spin-polarised): 21 s on 16 vCPUs (AMD EPYC).", "Together these used 10 vCPU-minutes."]}}